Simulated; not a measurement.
{"formula": "CePdIn2", "space_group": "Cmcm", "property": "magnetic moments under pressure", "method": {"name": "r²SCAN, from cells of slightly less and more volume with the shape and atoms relaxed, at 0 K", "program": "dft", "known_error": "In our tests of r²SCAN on three strongly magnetic metals, the net moment's fall with pressure was within 12% of the measured one in two of them, but three times too small in YFe₂, and in 29 crystals whose d ln m/d ln V was 1 or more, another meta-GGA found no magnetic order in half, and typically differed by a factor of two in the rest."}, "notes": ["The remaining notes are on the crystal's structure and ground state.", "r²SCAN leaves the 4f electron of trivalent Ce at the Fermi level, which can make an insulator a metal. A partly filled 4f shell has several states in r²SCAN, and a calculation can end in one that is up to 0.1 eV per atom above the lowest.", "r²SCAN can give a metal moments that are too large, or that the real one lacks, and can choose the wrong order."], "caution": "Some of these results are doubtful; see the notes after them.", "structure": {"cell": {"a": 4.666, "b": 10.686, "c": 7.478}, "sites": [["Ce", "4c", 0, 0.079, 0.25], ["Pd", "4c", 0, 0.7952, 0.25], ["In", "8f", 0, 0.3617, 0.0504]], "relaxed_in": "r²SCAN", "starting_structure": "a calculated one from the Materials Project"}, "values": {"log_moment_slope_with_log_volume": null, "hydrostatic_bulk_modulus_GPa": null}, "ground_state": {"method": "r²SCAN", "program": "dft", "energy_above_hull_meV_per_atom": 0, "magnetic_order": "ferromagnetic", "kind_of_order_is_decided_in_this_method": false}, "notes_on_the_results": {"notes": ["Under pressure the cell's shape doesn't follow smoothly, so the numbers that follow may be far off, and don't count as results. With 2% less and more volume (steps of 0.02 in ln V), and the shape and atoms relaxed, in the same magnetic order, the pressure changes by +1.67 and −1.35 GPa, which is a bulk modulus of 75.4 GPa. Each 1% of volume changes a by 0.35%, b by 0.28% and c by 0.38%. The integral of the spin density's size, which is 0.34 μB per atom, changes by −1.91% when squeezed and by +6.54% when stretched, but some spins turn over, so no slope is given.", "Its elastic constants didn't settle whether the structure is mechanically stable, and these results are for it with its symmetry kept.", "The remaining notes are on the crystal's structure and ground state.", "Learned potentials relaxed some other structures of this formula and put them higher, and DFT didn't calculate them, so one may still be lower.", "The magnetic order is undecided, since the lowest states are too close to rank with confidence.", "The magnetic order is in doubt, since the runs that ranked the orders may have filled the orbitals differently."]}, "run_times": {"this_property": ["r²SCAN relaxation in a fixed cell, 9 runs (8 atoms, 540 k-points, spin-polarised): from 3.5 min (3 steps) to 12 min (5 steps) on 16 vCPUs (AMD EPYC), summing to 48 min."]}}